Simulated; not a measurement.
{"formula": "CoPt2", "space_group": "Cmcm", "property": "magnetic moments under pressure", "method": {"name": "r²SCAN, from cells of slightly less and more volume with the shape and atoms relaxed, at 0 K", "program": "dft", "known_error": "In our tests of r²SCAN on three strongly magnetic metals, the net moment's fall with pressure was within 12% of the measured one in two of them, but three times too small in YFe₂, and in 29 crystals whose d ln m/d ln V was 1 or more, another meta-GGA found no magnetic order in half, and typically differed by a factor of two in the rest."}, "notes": ["The values leave out spin–orbit coupling.", "The remaining notes are on the crystal's structure and ground state.", "r²SCAN puts the magnetic metals Cr, Fe and Co too low in energy beside many of their compounds, so one that has been made can seem unstable, most of all where that element is among its competing phases.", "A non-collinear magnetic order, of which none was calculated, may be lower.", "r²SCAN can give a metal moments that are too large, or that the real one lacks, and can choose the wrong order."], "caution": "Some of these results are doubtful; see the notes after them.", "structure": {"cell": {"a": 3.816, "b": 11.426, "c": 3.909}, "sites": [["Co", "4c", 0, 0.0809, 0.25], ["Pt", "4c", 0, 0.4207, 0.25], ["Pt", "4c", 0, 0.7446, 0.25]], "relaxed_in": "r²SCAN", "starting_structure": "a calculated one from the Alexandria database"}, "values": {"log_moment_slope_with_log_volume": 0.23, "hydrostatic_bulk_modulus_GPa": 230}, "ground_state": {"method": "r²SCAN", "program": "dft", "energy_above_hull_meV_per_atom": 29, "magnetic_order": "ferromagnetic", "kind_of_order_is_decided_in_this_method": false}, "notes_on_the_results": {"notes": ["Those differ slightly, which adds to the error of any difference between the runs, and can by itself fail a check.", "With 2% less and more volume (steps of 0.02 in ln V), and the shape and atoms relaxed, in the same magnetic order, the pressure changes by +4.83 and −4.35 GPa, which is a bulk modulus of 230 GPa. Each 1% of volume changes a by 0.31%, b by 0.36% and c by 0.33%.", "The integral of the spin density's size, which is 1.02 μB per atom, changes by −0.49% when squeezed and by +0.42% when stretched, so d ln m/d ln V is 0.23. The net moment changes by −0.013 and +0.012 μB per formula unit.", "The remaining notes are on the crystal's structure and ground state.", "The crystal lies 29 meV per atom above another structure of this formula, one from Alexandria in space group I4/mmm.", "The magnetic order is undecided, since the lowest states are too close to rank with confidence.", "Spin–orbit coupling takes the ground state's density of states at the Fermi level from 0.71 to 0.92 per eV per atom. So large a change may come from a sharp peak, and is then unreliable."]}, "run_times": {"this_property": ["r²SCAN relaxation in a fixed cell, 6 runs (6 atoms, 972 k-points, spin-polarised): from 18 s (3 steps) to 29 s (4 steps) on 16 vCPUs (AMD EPYC), summing to 2.4 min.", "r²SCAN relaxation in a fixed cell (6 atoms, 972 k-points, spin-polarised, 1 step): 2.3 min on 16 vCPUs (AMD EPYC).", "Together these used 75 vCPU-minutes."]}}